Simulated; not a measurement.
{"formula": "SrIrO3", "space_group": "C2/c", "property": "orbital make-up of the electronic states", "method": {"name": "r²SCAN, with Löwdin's projections of the states", "program": "our DFT code", "known_error": "In our tests on 61 crystals, our DFT code and VASP agreed within 0.05 eV on a centre and 1 point on a share nine times in ten, but another choice of orbitals often changes a share by 10 to 60% of itself, and typically moves a centre by 0.1 eV, or by 0.3 for an early metal's d and 0.7 for a metal's p."}, "notes": ["Our DFT code projects the states on free atoms' orbitals, made orthogonal by Löwdin's method, and our own script averages over energy, so counts and shares are approximate.", "A shell's centre is the mean energy of the middle 80% of its filled states, over all its element's atoms, and its marks are the means around their 10% and 90% points. Its count includes its share of the bonds, so a formally empty shell has one too.", "What a shell has below the lowest energy that is counted, as in the 2s bands of N, O and F, is left out, so its count can be short.", "Energies are from the Fermi level, and states are counted down to −12 eV. A shell may have gaps between its marks, so its centre is a mean and needn't be a level. Weight in a distant band can pull a mark far out, and the centre too.", "Densities of states are of both spins, and are converged to about 5%, except beside narrow peaks and in dips. Those at the Fermi level are averaged over about 0.1 eV, so beside a steep edge they take in its tail.", "The rest of the states lies in shells that aren't named, such as most elements' outer s, or in no orbital, as between the atoms. Most metals' empty p shells aren't projected on, so their neighbours' counts and shares take in part of that weight.", "The empty d shell of Sr is projected on for the shares, and not for the counts.", "The d shell of Sr is wide enough to take in part of the neighbours' states, so its weight at the Fermi level can be too high.", "These states are calculated without spin–orbit coupling, which would split Ir 5d.", "The remaining notes are on the crystal's structure and ground state.", "A crystal with this formula and space group has been made, but this one began from another, predicted structure, and needn't have the same arrangement of atoms."], "values": {"filled_shells": {"Ir 5d": {"electrons_per_atom": 6.8, "centre_eV": -4.07, "lower_mark_eV": -7.3, "upper_mark_eV": -0.5}, "O 2p": {"electrons_per_atom": 5.0, "centre_eV": -4.27, "lower_mark_eV": -6.8, "upper_mark_eV": -1.6}}, "states_at_the_fermi_level_per_eV_per_atom": 0.38, "mean_states_per_eV_per_atom_in_ranges_from_the_fermi_level": {"−1.5 to 0 eV": 0.45, "−0.3 to 0 eV": 0.5, "0 to 0.3 eV": 0.31, "0 to 1.5 eV": 0.13}, "shares_at_the_fermi_level_percent": {"Ir 5d": 53, "O 2p": 44, "Sr 4d": 2, "the rest": 2}, "states_at_the_fermi_level_per_eV_per_atom_of_its_element": {"Sr 4d": 0.036, "Ir 5d": 1.0, "O 2p": 0.28}}, "structure": {"cell": {"a": 5.728, "b": 9.398, "c": 5.135, "beta": 102.54}, "sites": [["Sr", "4e", 0, 0.3334, 0.25], ["Ir", "4a", 0, 0, 0], ["O", "4e", 0, 0.8354, 0.25], ["O", "8f", 0.2479, 0.078, 0.3118]], "relaxed_in": "r²SCAN", "starting_structure": "a calculated one from the Alexandria database"}, "ground_state": {"method": "r²SCAN", "program": "our DFT code", "energy_above_hull_meV_per_atom": 79, "magnetic_order": "none"}, "notes_on_the_results": {"notes": ["Within 1.5 eV of the Fermi level the density of states, per eV and atom and averaged over about 0.1 eV, is highest (0.67) at −0.35 eV. It stays above half of that from −0.68 to +0.13 eV. Within 1.5 eV of the Fermi level it is lowest (0.000) at the upper end of that range.", "The remaining notes are on the crystal's structure and ground state.", "The crystal lies 79 meV per atom above another structure of this formula, one built by analogy with a form of CaIrO₃, in space group Cmcm."]}, "run_times": {"this_property": ["Our DFT code, r²SCAN single point with density of states, 2 runs (10 atoms, 448 k-points, 2,548-point k-mesh for the density of states): 27 to 31 s each on 16 vCPUs (AMD EPYC).", "Of these, the runs added for the analysis of the shells (methods run: r²SCAN) used 7.2 vCPU-minutes.", "Of these, the runs added for the analysis of the Fermi level (methods run: r²SCAN) used 8.3 vCPU-minutes.", "A calculation may also rest on runs that weren't added for it."]}}